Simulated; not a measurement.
{"formula": "CeCr2B6", "space_group": "Immm", "property": "Bader charges", "method": {"name": "r²SCAN, with Bader's analysis of the density", "program": "our DFT code", "known_error": "In our tests on over 100 crystals, our DFT code's and VASP's mean charges of an element differed by 0.01 e in the median, and by about 0.3 e at most, in perchlorates, where our DFT code's match a calculation with all the electrons."}, "notes": ["Sites are numbered by element in the order of the structure's list, and are given only where an element's atoms differ by 0.05 e or more.", "A Bader charge is not an oxidation state: in a salt it's usually smaller, and in an alloy it also counts how the atoms share the space.", "Our own script averages the atoms' charges, and gives any maximum of the density on a bond between two like atoms of a non-metal or metalloid to those atoms.", "Electrons between the atoms, as in an electride, count as an atom's unless the density has a maximum there.", "The remaining notes are on the crystal's structure and ground state.", "r²SCAN leaves the 4f electron of trivalent Ce at the Fermi level, which can make an insulator a metal. A partly filled 4f shell has several states in r²SCAN, and a calculation can end in one that is up to 0.1 eV per atom above the lowest."], "structure": {"cell": {"a": 3.061, "b": 6.516, "c": 8.306}, "sites": [["Ce", "2a", 0, 0, 0], ["Cr", "4j", 0.5, 0, 0.3454], ["B", "4h", 0, 0.1418, 0.5], ["B", "8l", 0, 0.2367, 0.3034]], "relaxed_in": "r²SCAN", "starting_structure": "a calculated one from the Materials Project"}, "values": {"mean_charges_e": {"Ce": 1.5, "Cr": 0.93, "B": -0.56}, "charges_of_unlike_sites_e": {"B1": -0.62, "B2": -0.53}, "mean_basin_volumes_Å3": {"Ce": 16.6, "Cr": 8.6, "B": 8.2}}, "ground_state": {"method": "r²SCAN", "program": "our DFT code", "energy_above_hull_meV_per_atom": 0, "magnetic_order": "none"}, "run_times": {"this_property": ["Our DFT code, r²SCAN single point with Bader charges (9 atoms, 1,152 k-points): 37 s on 4 vCPUs (AMD EPYC)."]}}